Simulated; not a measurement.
{"formula": "LiTi2O4", "space_group": "P2/m", "property": "relaxed structure and ground state", "method": {"name": "r²SCAN+U (U = 1.4 eV on Ti)", "program": "dft", "in_general": "The crystal is relaxed with density functional theory in a plane-wave PAW code, using r²SCAN+U, with spin. That is r²SCAN, a meta-GGA functional, with Dudarev's U of 1.4 eV on Ti, 1 eV on V, 1 eV on Cr, 1.7 eV on Mn, 2.5 eV on Fe, 2.3 eV on Co, 2.4 eV on Ni, 2.7 eV on Mo and 3 eV on W. DFT starts from a learned potential's guess (PET-MAD or PET-OMat) where that lies near the starting structure, and from the starting structure too where the guess goes far. A few collinear magnetic orders are tried wherever a moment survives, and the relaxation keeps the starting symmetry unless such an order, or an order of the orbitals, lowers it. All this is at 0 K, for perfectly ordered crystals, without zero-point energy, spin–orbit coupling or long-range dispersion forces. Each U acts on the metal's d orbitals, made orthogonal to its neighbours' orbitals. Shinagawa et al. fitted the values to oxides' enthalpies and cathodes' voltages (2026, arXiv:2611.35542), and we refitted V's and Fe's to measured enthalpies, since theirs act on other orbitals and are too strong on these. With a U the d electrons can settle in several states, so the DFT code searches for the lowest within the cell. Where its orbitals have less symmetry than the crystal, the atoms are free to follow. Bonding puts some charge into orbitals that are formally empty, most often under 0.4 of an electron for each orbital and spin, but up to about 0.75 in those that point at the anions around trivalent or tetravalent Mn or Ni. So a d shell's printed occupations add up to more than its ion's count, by about 0.3 for a divalent ion in an oxide, 1 for a trivalent one, 2 for a tetravalent one, and 2 to 4.5 where it is formally empty.", "caveats": ["The reference energies of O₂, F₂, Cl₂ and each metal with a U, and most values of U, were fitted to measured formation enthalpies, which may have included this crystal's."]}, "caution": "Some of these results are doubtful; see the notes after them.", "structure": {"cell": {"a": 5.995, "b": 5.914, "c": 8.471, "beta": 90.29}, "sites": [["Li", "2m", 0.2491, 0, 0.6239], ["Li", "2n", 0.2497, 0.5, 0.8722], ["Ti", "1a", 0, 0, 0], ["Ti", "1d", 0.5, 0, 0], ["Ti", "1f", 0, 0.5, 0.5], ["Ti", "1h", 0.5, 0.5, 0.5], ["Ti", "4o", 0.2513, 0.2472, 0.2508], ["O", "2m", 0.0273, 0, 0.2404], ["O", "2m", 0.4812, 0, 0.2323], ["O", "2n", 0.0264, 0.5, 0.2649], ["O", "2n", 0.4801, 0.5, 0.2679], ["O", "4o", 0.2554, 0.2252, 0.0148], ["O", "4o", 0.2594, 0.2702, 0.4825]], "relaxed_in": "r²SCAN+U (U = 1.4 eV on Ti)", "starting_structure": "a measured one from the Crystallography Open Database", "before_relaxation": {"space_group": "Fd-3m", "origin_choice": 2, "cell": {"a": 8.391}, "sites": [["Li", "8a", 0.125, 0.125, 0.125], ["Ti", "16d", 0.5, 0.5, 0.5], ["O", "32e", 0.265, 0.265, 0.265]]}}, "values": {"volume_Å3_per_atom": 10.73, "density_g_per_cm3": 3.69, "formation_energy_eV_per_atom": -3.072, "band_gap_eV": 0.0, "magnetic_order": "ferrimagnetic", "net_spin_moment_μB_per_formula_unit": 0.48, "largest_atomic_spin_moment_μB": 0.59}, "measured": ["Measured at an unlisted temperature, in space group Fd-3m: a = 8.391 Å (Deschanvres et al., Materials Research Bulletin, 1971; COD 1001100). The relaxed volume is 1.7% larger. The relaxed crystal is less symmetric than the measured one: its cell's shape differs by strains of up to 0.9%, and its atoms are displaced by up to 0.08 Å. The measured crystal has half as many atoms in its primitive cell."], "notes_on_the_results": {"notes": ["Relaxed LiTi₂O₄: space group P2/m, which is within 0.1 Å of space group Imma, 28 atoms in the primitive cell, 10.73 Å³ per atom, 3.69 g/cm³", "The crystal began in space group Fd-3m with 14 atoms in the primitive cell, and lost some of that symmetry.", "Neighbours: Li1 and Li2 have 4 O at 2.00 to 2.03 Å [LiO₄ tetrahedron]. Ti1 and Ti3 have 6 O at 2.00 to 2.07 Å [TiO₆ octahedron, angles 82 to 98°]. Ti2, Ti4 and Ti5 have 6 O at 1.97 to 2.03 Å [TiO₆ octahedron, angles 82 to 97°]. O1, O2, O3, O4, O5 and O6 have 3 Ti at 1.97 to 2.07 Å and 1 Li at 2.00 to 2.03 Å. The shortest Ti–Ti distance is 2.92 Å, Li–Ti 3.47 Å and Li–Li 3.63 Å.", "Formation energy: −3.072 eV per atom, from bcc Li (space group Im-3m), Ti's fitted energy and O₂'s fitted energy.", "Magnetism: ferrimagnetic, with a net moment of 0.48 μB per formula unit (μ₀M = 0.074 T). Spins are parallel out to 2.98 Å, and opposed in all of the Ti3–Ti5 pairs at 3.00 Å. That leaves out the Ti atoms with smaller moments. The moments within atomic spheres, whose radii are about 0.4 of each atom's shortest bond and so grow with it, are Ti5 0.30, Ti1 0.58, Ti2 0.18, Ti3 −0.59 μB.", "This is the lowest state found from ten collinear starts. On the structure relaxed from parallel spins, rougher runs with fewer k-points give the states these energies in meV per magnetic atom, by the share of Ti–Ti pairs that are opposed: parallel, 0; none at 3.00 Å, all at 5.12 Å and none at 5.19 Å (0.4 μB on only 3/4 of the Ti), +2.9; none at 2.97 Å, none at 3.00 Å, none at 5.12 Å, half at 5.17 Å and all at 5.19 Å (0.4 μB on only 3/4 of the Ti), +18.2; all at 3.00 Å, none at 5.12 Å and none at 5.19 Å (0.4 μB on only half of the Ti), +21. The order that ends lowest has 2/5 at 2.97 Å, none at 3.00 Å, none at 5.12 Å, 3/5 at 5.17 Å and none at 5.19 Å opposed. With each relaxed and with the full k-points, this state lies 10.2 meV per magnetic atom below parallel spins. The list leaves out further states, from +21 up. The atoms that count as magnetic here are 3/4 of the Ti.", "This order ends lower than any in the list, after a relaxation that strains the crystal by up to 1.8% and shifts atoms by up to 0.08 Å.", "Occupations of the d shells' natural orbitals, out of 1 for each spin, with U = 1.4 eV on Ti: Ti5, majority 0.49, 0.28, 0.27, 0.17, 0.15 and minority 0.27, 0.26, 0.14, 0.13, 0.12; Ti1, majority 0.79, 0.25, 0.24, 0.17, 0.13 and minority 0.23 × 2, 0.11, 0.10, 0.09; Ti4, majority 0.30, 0.29, 0.24, 0.16, 0.15 and minority 0.30, 0.28, 0.20, 0.15 × 2; Ti2, majority 0.32, 0.29, 0.28, 0.21, 0.16 and minority 0.28 × 2, 0.15, 0.14, 0.13. Other sites are left out.", "These electrons may settle in several states, and this is the lowest that a search found in this cell. Their orbitals have less symmetry than the starting structure, and the atoms were free to follow.", "Band gap (r²SCAN+U): none, as the valence and conduction bands overlap, by at least 0.20 eV. The density of states at the Fermi level, averaged over about 0.1 eV, is 0.06 per eV per atom. Its spin polarisation is 43%, in favour of the majority spin. It isn't a half-metal: the minority spin has a gap of 0.26 eV, but the Fermi level lies 0.13 eV above it."], "on_the_method": {"caveats": ["Its ground state is ferrimagnetic by opposed spins, unequal in size or number, on sites that are all alike in the starting structure."]}}, "run_times": {"this_calculation": ["r²SCAN+U single point, 17 runs: from 5 s (14 atoms, 4×4×4 k-mesh, spin-polarised) to 86 s (28 atoms, 24 k-points, spin-polarised, light settings) on 4 vCPUs (AMD EPYC), summing to 4.2 min.", "r²SCAN+U single point, 6 runs (spin-polarised): from 9 s (28 atoms, 64 k-points, light settings) to 42 s (28 atoms, 392 k-points) on 16 vCPUs (AMD EPYC), summing to 1.9 min.", "r²SCAN+U search for the lowest filling of the orbitals, 4 runs (spin-polarised, light settings): from 21 s (28 atoms, 8 k-points) to 2.2 min (14 atoms, 16 k-points) on 4 vCPUs (AMD EPYC), summing to 5.8 min.", "r²SCAN+U relaxation, 10 runs (spin-polarised): from 14 s (14 atoms, 7×7×7 k-mesh, 8 steps) to 4.0 min (28 atoms, 392 k-points, 11 steps) on 16 vCPUs, summing to 14 min.", "r²SCAN+U single point, 2 runs (spin-polarised): 40 s (14 atoms, 576 k-points) and 2.0 min (28 atoms, 64 k-points, light settings) on 16 vCPUs (AMD EPYC).", "r²SCAN+U single point with band energies, 4 runs (28 atoms, 392 k-points, spin-polarised): from 39 s (bands at 32 k-points) to 1.7 min (bands at 224 k-points) on 16 vCPUs, summing to 4.4 min.", "Together these used 6.8 vCPU-hours."]}}